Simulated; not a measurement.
{"material": "amorphous Sn₅₅Zn₄₅ oxide", "family": "amorphous oxide semiconductors", "design": {"base": "Sn", "second": "Zn", "second_percent": 45, "third": null, "third_percent": 0, "fourth": null, "fourth_percent": 0}, "nominal_atomic_percent": {"O": 60.78, "Sn": 21.57, "Zn": 17.65}, "method": "One cell of this glass, which learned potentials quenched from the melt and DFT then relaxed. One cell's values scatter about the glass's. Springs kept the hot anions from pairing. So fast a quench leaves more disorder than a real glass has, and the composition may really crystallise or unmix. VASP then calculated the cells in r²SCAN+rVV10 at one k-point, without spin. A cell counts as relaxed if no force is over 0.15 eV/Å. A learned potential proposes how the ions follow a strain or a field, and directions in which it slides are pinned. That can leave one cell's modulus a fifth too high. The moduli are Voigt's averages, an upper bound. Neighbours are counted within 1.32 times the cation's usual distance to its three nearest anions, and their means are over the cations. The mean bond length averages each kind of bond's median. The formation energy is from the elements' crystals and molecules, whose runs had their own cutoff and k-meshes, with no correction. The electrons' responses are plain r²SCAN's. ε∞ is from our DFT code, by perturbation theory on a 3×3×3 mesh, with the cells as VASP had relaxed them. The ions' part of κ is VASP's, with Born charges from a finite field at one k-point. The spectrum is VASP's, of independent electrons on a 3×3×3 mesh, with the empty bands raised by HSE06's shift. Tauc's line is fitted where α is 30,000 to 200,000 per cm, and no gap is given where it ends well below the cells' lowest transitions. The index is at 633 nm, from our DFT code's ε∞, with that spectrum's dispersion.", "check_against_measurements": {"summary": "Against measurements on dense films and bulk glasses of oxides and oxynitrides, this method's mean error, and its root-mean-square error in a change, were: density 1% low and 5% (45 cases); Young's modulus 18% low and 21% (29 cases); index 1% high and 3% (34 cases); dielectric constant κ 3% low and 37% (76 cases); Tauc gap 13% low and 23% (31 cases, and 1 with no value). Over amorphous materials of all sorts, they were 1% high and 2% for 50 bond lengths, and 1% high and 13% for 53 coordination numbers. No formation energy or thermal conductivity was compared. Those cases had ε∞ from VASP's finite field at one k-point, so the index and κ with our DFT code's ε∞ haven't been compared with measurements.", "properties": {"density": {"bar": "met", "least_change_taken_as_resolved": "12%"}, "Young's modulus": {"bar": "missed, with an error in a change of 21% (23% among films), against a bar of 11% and 64% for predicting no change", "least_change_taken_as_resolved": "26%"}, "refractive index": {"bar": "missed, with an error in a change of 4.1% among films, against a bar of 3.5% and 19% for predicting no change", "least_change_taken_as_resolved": "7%"}, "dielectric constant κ": {"bar": "missed, with an error in a change of 37% (45% among films), against a bar of 15% and 90% for predicting no change", "least_change_taken_as_resolved": "57%"}, "mean bond length": {"bar": "missed, with an error in a change of 2.7% among films, against a bar of 2% and 22% for predicting no change", "least_change_taken_as_resolved": "4%"}, "mean coordination number": {"bar": "missed, with an error in a change of 13% (15% among films), against a bar of 10% and 69% for predicting no change", "least_change_taken_as_resolved": "17%"}}}, "atoms_in_the_cell": {"O": 62, "Sn": 22, "Zn": 18}, "density_g_per_cm3": 6.428, "youngs_modulus_gpa": 109.356, "mean_coordination": 5.4, "mean_bond_length_angstrom": 2.063, "formation_energy_ev_per_atom": -1.684, "static_dielectric_constant": 17.38, "refractive_index": 2.179, "bulk_modulus_gpa": 122.031, "shear_modulus_gpa": 40.483, "electronic_dielectric_constant": 4.453, "hse06_gap_between_levels_at_gamma_ev": 1.932, "failures": [], "structure_from_the_learned_potential": {"cubic_cell_side_angstrom": 10.737, "positions_angstrom": {"O": [[7.339, 9.956, 6.847], [9.922, 3.094, 2.042], [2.605, 1.683, 3.646], [4.552, 5.093, 7.346], [8.687, 6.042, 10.3], [7.372, 4.724, 7.107], [7.666, 2.67, 10.043], [7.705, 8.754, 3.695], [9.759, 0.808, 9.712], [2.897, 3.919, 5.525], [4.61, 9.865, 7.749], [4.456, 5.853, 0.503], [4.242, 9.539, 10.563], [4.783, 7.592, 5.888], [4.87, 1.701, 0.428], [6.37, 10.593, 2.069], [2.133, 6.119, 9.925], [1.521, 1.724, 0.971], [0.59, 5.354, 1.192], [0.131, 5.482, 5.077], [5.497, 7.492, 2.852], [9.478, 9.258, 1.485], [6.574, 7.298, 8.258], [1.635, 2.478, 7.191], [6.851, 10.66, 9.476], [7.846, 6.974, 5.679], [10.668, 3.53, 9.675], [3.048, 5.693, 3.337], [8.021, 1.843, 7.398], [3.734, 10.308, 2.217], [3.157, 3.764, 1.499], [8.493, 6.293, 2.179], [5.247, 2.182, 7.296], [6.022, 5.422, 4.475], [2.228, 10.285, 6.06], [2.599, 1.179, 9.312], [9.855, 3.462, 6.513], [1.161, 3.823, 3.487], [0.257, 7.871, 10.718], [3.203, 3.802, 9.206], [0.214, 7.223, 3.124], [2.631, 7.794, 1.395], [2.631, 8.404, 4.226], [9.075, 10.703, 4.595], [10.078, 6.278, 7.961], [1.71, 9.085, 8.367], [10.388, 0.51, 7.205], [5.079, 2.89, 3.651], [2.016, 7.08, 6.638], [6.58, 8.314, 0.238], [8.467, 1.091, 1.39], [3.978, 7.616, 8.85], [7.405, 1.904, 4.176], [9.274, 8.926, 8.766], [8.622, 4.654, 4.122], [10.442, 8.568, 5.792], [5.864, 4.405, 9.611], [0.097, 1.793, 4.706], [6.688, 3.829, 1.618], [4.783, 10.657, 4.85], [0.945, 10.355, 3.163], [1.557, 9.917, 0.332]], "Sn": [[7.319, 6.828, 3.681], [8.374, 10.395, 2.784], [0.752, 8.705, 1.883], [2.914, 10.452, 4.112], [3.278, 3.662, 3.53], [2.26, 8.179, 10.086], [2.573, 5.734, 1.319], [0.856, 3.527, 5.55], [3.115, 0.54, 0.404], [1.028, 7.287, 4.94], [4.133, 5.606, 9.281], [5.723, 8.916, 9.158], [10.179, 5.057, 2.814], [3.526, 3.199, 7.332], [6.92, 3.731, 3.59], [6.777, 1.145, 0.353], [6.099, 6.21, 6.552], [3.275, 8.598, 6.926], [5.161, 8.938, 1.587], [0.71, 1.893, 2.775], [8.596, 0.026, 8.194], [6.785, 3.186, 8.23]], "Zn": [[5.682, 1.032, 3.64], [8.442, 7.064, 8.65], [4.111, 7.058, 4.138], [7.481, 4.745, 0.147], [4.931, 3.733, 0.694], [0.159, 10.524, 5.401], [1.575, 0.394, 7.878], [10.31, 2.42, 8.112], [5.679, 0.24, 6.553], [10.679, 5.586, 9.901], [8.872, 1.862, 5.483], [8.413, 8.964, 5.57], [9.599, 2.402, 0.21], [0.123, 8.034, 7.69], [10.312, 9.79, 10.297], [9.219, 5.354, 6.379], [1.707, 2.86, 10.037], [8.509, 7.624, 0.716]]}}, "structure_relaxed_by_dft": {"cubic_cell_side_angstrom": 10.729, "positions_angstrom": {"O": [[7.323, 9.905, 6.869], [9.901, 3.096, 2.032], [2.589, 1.685, 3.655], [4.543, 5.103, 7.332], [8.681, 6.038, 10.298], [7.36, 4.712, 7.088], [7.675, 2.673, 10.01], [7.695, 8.748, 3.69], [9.767, 0.835, 9.679], [2.884, 3.917, 5.522], [4.617, 9.874, 7.743], [4.475, 5.852, 0.518], [4.235, 9.539, 10.543], [4.789, 7.6, 5.872], [4.867, 1.7, 0.419], [6.367, 10.582, 2.055], [2.153, 6.119, 9.917], [1.515, 1.725, 0.984], [0.595, 5.356, 1.193], [0.138, 5.473, 5.108], [5.473, 7.489, 2.842], [9.477, 9.246, 1.486], [6.565, 7.281, 8.256], [1.629, 2.472, 7.189], [6.864, 10.661, 9.481], [7.842, 6.956, 5.663], [10.679, 3.556, 9.675], [3.031, 5.688, 3.341], [7.95, 1.801, 7.349], [3.726, 10.309, 2.22], [3.146, 3.759, 1.492], [8.465, 6.272, 2.184], [5.223, 2.189, 7.277], [6.015, 5.407, 4.458], [2.233, 10.275, 6.056], [2.59, 1.189, 9.312], [9.838, 3.447, 6.543], [1.142, 3.818, 3.486], [0.274, 7.85, 10.713], [3.207, 3.813, 9.199], [0.198, 7.204, 3.131], [2.649, 7.794, 1.399], [2.604, 8.401, 4.193], [9.061, 10.687, 4.601], [10.078, 6.283, 7.957], [1.723, 9.083, 8.363], [10.377, 0.493, 7.189], [5.07, 2.9, 3.632], [2.041, 7.069, 6.632], [6.572, 8.311, 0.238], [8.489, 1.075, 1.376], [3.989, 7.619, 8.844], [7.398, 1.888, 4.152], [9.266, 8.925, 8.783], [8.638, 4.606, 4.124], [10.44, 8.552, 5.793], [5.867, 4.402, 9.597], [0.078, 1.795, 4.705], [6.704, 3.768, 1.593], [4.781, 10.654, 4.846], [0.928, 10.349, 3.166], [1.55, 9.914, 0.342]], "Sn": [[7.284, 6.835, 3.67], [8.367, 10.388, 2.784], [0.756, 8.687, 1.891], [2.911, 10.45, 4.11], [3.261, 3.658, 3.529], [2.267, 8.179, 10.081], [2.579, 5.732, 1.319], [0.837, 3.52, 5.555], [3.11, 0.546, 0.404], [1.03, 7.271, 4.946], [4.152, 5.612, 9.28], [5.74, 8.924, 9.14], [10.167, 5.052, 2.803], [3.512, 3.213, 7.327], [6.925, 3.719, 3.57], [6.785, 1.166, 0.36], [6.095, 6.207, 6.542], [3.289, 8.595, 6.932], [5.14, 8.937, 1.575], [0.687, 1.885, 2.776], [8.593, 0.028, 8.183], [6.775, 3.177, 8.209]], "Zn": [[5.667, 1.034, 3.62], [8.436, 7.062, 8.65], [4.093, 7.056, 4.135], [7.486, 4.722, 0.128], [4.927, 3.725, 0.699], [0.157, 10.514, 5.386], [1.576, 0.392, 7.873], [10.347, 2.411, 8.131], [5.699, 0.251, 6.543], [10.679, 5.605, 9.896], [8.85, 1.853, 5.49], [8.408, 8.943, 5.577], [9.607, 2.417, 0.199], [0.12, 8.045, 7.696], [10.304, 9.806, 10.306], [9.209, 5.346, 6.386], [1.719, 2.894, 10.076], [8.483, 7.617, 0.72]]}}, "run_times": ["melt and quench on the learned potential PET-MAD-S 1.6, 6 runs (102 atoms): 6,134 to 10,023 s each on 4 vCPUs (AMD EPYC, Intel Xeon).", "r²SCAN response to a field in our DFT code, 4 runs (102 atoms): 28 to 35 s each on one H100."]}